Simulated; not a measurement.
{"formula": "ZnIn2SnP4", "space_group": "I-42m", "property": "point defect", "of": {"defect": "P vacancy"}, "method": {"name": "r²SCAN supercell at one k-point, searched from several starting structures in PBEsol, corrected for its size, and set against HSE06's band edges", "program": "VASP 6.6.1, with our DFT code for the band edges and the permittivity, and pydefect 0.10.1 for the correction", "known_error": "Seven anion vacancies' levels were 0.6 eV from measured ones on average; formation energies were 0.5 eV off for Schottky and Frenkel pairs, nearly all in halides, and a like calculation of neutral oxygen vacancies was 0.8 eV off."}, "caution": "Some of these results are doubtful; see the notes after them.", "structure": {"cell": {"a": 5.775, "c": 11.587}, "sites": [["Zn", "2a", 0, 0, 0], ["In", "4d", 0, 0.5, 0.25], ["Sn", "2b", 0, 0, 0.5], ["P", "8i", 0.2401, 0.2401, 0.1189]], "relaxed_in": "r²SCAN", "starting_structure": "a calculated one, made by putting other elements into a structure from the Materials Project or the Crystallography Open Database and relaxing it with the learned potential PET-OMat"}, "values": {"host_band_gap_eV": 1.46, "stable_charges": [1, 0, -1], "transition_levels": [{"charges": "+1/0", "above_valence_band_eV": 0.75, "below_conduction_band_eV": 0.71}, {"charges": "0/-1", "above_valence_band_eV": 0.86, "below_conduction_band_eV": 0.6}], "formation_energy_with_fermi_level_at_valence_band_top_eV": {"+3": 1.51, "+2": 1.29, "+1": 1.05, "0": 1.8, "-1": 2.66, "-2": 4.87}, "formation_energy_with_fermi_level_in_mid_gap_eV": 1.78, "growth_for_these_energies": {"favours_the_defect": "most", "chemical_potentials_from_elements_at_0_K_eV": {"P": -0.48}, "in_equilibrium_with": ["the phases into which the crystal would decompose, in its place", "elemental Sn", "solid ZnSnP₂ from the Materials Project", "solid Zn₃P₂ from the Materials Project"]}, "opposite_growth": {"chemical_potentials_from_elements_at_0_K_eV": {"P": -0.03}, "in_equilibrium_with": ["the phases into which the crystal would decompose, in its place", "solid ZnSnP₂ from the Materials Project", "solid ZnSnP₁₄ from the Materials Project"], "adds_to_formation_energy_eV": 0.45}, "unpaired_electrons": {"+1": 0, "0": 1, "-1": 0}, "capture_of_a_carrier": {"charge_before": 0, "captures": "hole", "zero_phonon_line_eV": 0.75, "relaxation_energy_eV": 0.42, "mean_phonon_energy_meV": 14, "huang_rhys_factor": 30.7, "classical_barrier_to_nonradiative_capture_eV": 0.06, "emission_peak_if_radiative_eV": null, "emission_width_at_300_K_eV": null}}, "ground_state": {"method": "r²SCAN", "program": "our DFT code", "energy_above_hull_meV_per_atom": 8, "magnetic_order": "none"}, "notes_on_the_results": {"notes": ["Charges from +3 to −3 were calculated, in a supercell of 48 atoms whose images lie 10.8 Å apart. There, at one mean-value k-point, away from Γ, VASP relaxed 20 defect structures with PBEsol, and then, with r²SCAN, the best at each charge that the defect held. A relaxation stops, often at its first step in the second functional, once it is predicted to gain under 4 meV more in the first or 8 meV in the second, and that gain is counted. One that runs out of steps may have up to 50 meV left. The size correction (after Kumagai and Oba) uses a static permittivity of 12.8.", "Aligned by the mean electrostatic potential, HSE06's valence-band top lies 0.26 eV below r²SCAN's, and its conduction-band bottom 0.12 eV above r²SCAN's, whose gap is 1.08 eV with the supercell's settings. These values leave out spin–orbit coupling, which narrows the ground state's gap by 0.03 eV. Unless it is said below, a deep level stays put while those edges move, so its depth changes by that edge's shift.", "At a charge of +1, its nearest Zn (at first 2.40 Å away) moves about 0.5 Å outwards, its nearest Sn (at first 2.53 Å away) moves about 0.4 Å inwards, and its 2 nearest In (at first 2.55 Å away) move by up to 0.3 Å outwards. At a charge of 0, with one unpaired electron and 31% of the atoms' spin on one Sn, its nearest Zn (at first 2.40 Å away) moves about 0.55 Å outwards, its nearest Sn (at first 2.53 Å away) moves about 0.15 Å inwards, and its 2 nearest In (at first 2.55 Å away) move about 0.3 Å inwards. At a charge of −1, its nearest Zn (at first 2.40 Å away) moves about 0.5 Å outwards, its nearest Sn (at first 2.53 Å away) moves about 0.25 Å inwards, and its 2 nearest In (at first 2.55 Å away) move about 0.35 Å inwards.", "At a charge of +3 it or the atoms near it can rearrange, but the best such structure that was found misses being stable by 0.47 eV where it comes nearest: its nearest Zn (at first 2.40 Å away) moves about 0.55 Å outwards, its nearest Sn (at first 2.53 Å away) moves about 0.55 Å outwards, and its 2 nearest In (at first 2.55 Å away) move about 0.5 Å outwards.", "These energies put the crystal 8 meV per atom above its competing phases of other formulas, which is within the functional's error, so it is taken as level with them, which narrows the chemical potentials' range or fixes them.", "At a charge of 0 the defect can capture a hole from the valence-band top, which frees 0.75 eV. The atoms then move, by 9.1 amu^½ Å in mass-weighted distance, and give 0.42 eV to phonons, so the emission peaks at 0.33 eV. Of that relaxation, 0.03 eV is the correction for the cell's size, mostly for the ions' polarisation beyond it. The motion and its forces are only those within the cell. By the forces that set off that motion, the phonons' mean energy is 14 meV, and so the Huang–Rhys factor is 31. That makes the band 0.18 eV wide at half its height in the cold, and 0.35 eV at 300 K. The two states' parabolas cross 0.06 eV up, which is the classical barrier to capture without light. Any error in HSE06's gap passes into these energies. Stiff modes rule the phonons' mean energy, so the Huang–Rhys factor is a lower bound. By these energies so much of what the capture frees goes to phonons that it would hardly give light, so its peak and width are only for information. In our tests in GaN, this method's emission peaks were 0.15 to 0.9 eV too low.", "With the Fermi level at the valence-band top, the formation energy is 6.68 eV at a charge of −3. By these runs that charge is never stable, and in a larger cell the defect may not keep it.", "At a charge of −2, where it isn't stable, the last carriers may be the band's own, which only so small a cell holds near the defect. The charge 0 is stable by only 0.05 eV, which is within this method's error, so it may not be stable at all.", "The remaining notes are on the crystal's structure and ground state.", "At its size, the gap in r²SCAN is typically 20 to 40% too narrow, by our tests, and can be under half the real one."]}, "run_times": {"this_property": ["Our DFT code, r²SCAN single point (8 atoms, 75 k-points): 7 s on 4 vCPUs (AMD EPYC).", "Our DFT code, HSE06 single point with band energies (8 atoms, 75 k-points, bands at 3 k-points): 55 s on 16 vCPUs (AMD EPYC).", "Our DFT code, r²SCAN single point with band energies (8 atoms, 5×5×5 k-mesh, bands at 4 k-points): 8 s on 4 vCPUs (AMD EPYC).", "Our DFT code, r²SCAN DFPT Γ-point phonons, permittivity and Born charges with their ground state (8 atoms, 147 k-points, 8×8×8 k-mesh for the density and further k-points of its own for the field's response): 92 s on 16 vCPUs (AMD EPYC).", "pydefect, finite-size charge corrections, 25 runs: 1 to 3 s each on 4 vCPUs, summing to 49 s.", "Its runs, timed or not, include those on the perfect crystal, and any on an element, but not those behind its hull of competing phases."]}}